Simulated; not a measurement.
{"formula": "CeCoGe2", "space_group": "Cmcm", "property": "a calculation that gave no result", "of": {"calculation": "small strains"}, "method": {"name": "small strains, for the crystal as relaxed in r²SCAN", "program": "The DFT code for the ground state"}, "notes": ["The remaining notes are on the crystal's structure and ground state.", "r²SCAN leaves the 4f electron of trivalent Ce at the Fermi level, which can make an insulator a metal. A partly filled 4f shell has several states in r²SCAN, and a calculation can end in one that is up to 0.1 eV per atom above the lowest.", "r²SCAN can give a metal moments that are too large, or that the real one lacks, and can choose the wrong order."], "caution": "The crystal's structure or ground state is in some doubt; see the notes after the results.", "structure": {"cell": {"a": 4.22, "b": 16.799, "c": 4.18}, "sites": [["Ce", "4c", 0, 0.1103, 0.25], ["Co", "4c", 0, 0.3197, 0.25], ["Ge", "4c", 0, 0.4564, 0.25], ["Ge", "4c", 0, 0.7501, 0.25]], "relaxed_in": "r²SCAN", "starting_structure": "a calculated one from the Materials Project"}, "ground_state": {"method": "r²SCAN", "program": "dft", "energy_above_hull_meV_per_atom": 0, "magnetic_order": "antiferromagnetic"}, "notes_on_the_results": {"notes": ["A strained cell's electrons did not reach self-consistency.", "The remaining notes are on the crystal's structure and ground state.", "In its magnetic order, a distortion strains the crystal by up to 0.3% and shifts atoms by up to 0.02 Å, which is averaged out in the structure that is given."]}, "run_times": {"this_calculation": ["r²SCAN relaxation in a fixed cell for the elastic constants, with its SCF unconverged, 14 runs (16 atoms, 384 k-points, spin-polarised): 12 to 32 min each on 16 vCPUs (AMD EPYC), summing to 3.9 h.", "r²SCAN relaxation in a fixed cell for the elastic constants, 10 runs (16 atoms, 384 k-points, spin-polarised): from 16 min (6 steps) to 61 min (7 steps) on 16 vCPUs (AMD EPYC), summing to 6.8 h.", "Together these used 170 vCPU-hours."]}}